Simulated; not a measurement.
{"formula": "CrNi2Pt3", "space_group": "Cmmm", "property": "plasma frequency and Fermi velocity", "method": {"name": "r²SCAN", "program": "The DFT code and BoltzTraP2 26.3.1", "known_error": "In our tests on 28 metals, its plasma frequencies missed the measured ones by 13% in the median and were mostly too high, most of all in the magnets Fe and FeSn, at 1.7 and 2.6 times the measured."}, "notes": ["BoltzTraP2 interpolated the bands from 12032 irreducible k-points. The sums over the Fermi surface are at 300 K, without spin–orbit coupling. The plasma frequency is Drude's, unscreened. All electrons are taken to have one mean free path λ, which isn't calculated. Correlations that make electrons heavier are left out.", "These are the figures of the magnetic order that is given, and can change much with that order.", "The remaining notes are on the crystal's structure and ground state.", "r²SCAN puts the magnetic metals Cr, Fe and Co too low in energy beside many of their compounds, so one that has been made can seem unstable, most of all where that element is among its competing phases.", "r²SCAN can give a metal moments that are too large, or that the real one lacks, and can choose the wrong order."], "structure": {"cell": {"a": 3.844, "b": 11.532, "c": 7.3}, "sites": [["Cr", "4i", 0, 0.3349, 0], ["Ni", "2a", 0, 0, 0], ["Ni", "2d", 0, 0, 0.5], ["Ni", "4j", 0, 0.3304, 0.5], ["Pt", "4l", 0, 0.5, 0.2552], ["Pt", "8n", 0, 0.1661, 0.2521]], "relaxed_in": "r²SCAN", "starting_structure": "a calculated one from the Alexandria database"}, "values": {"plasma_frequency_eV": 2.82, "rms_fermi_velocity_1e5_m_per_s": 2.05, "resistivity_times_mean_free_path_1e-16_ohm_m2": 14.9, "lowest_plasma_frequency_eV": 2.12, "highest_plasma_frequency_eV": 3.21, "resistivity_times_mean_free_path_along_best_axis_1e-16_ohm_m2": 12.3, "resistivity_times_mean_free_path_along_worst_axis_1e-16_ohm_m2": 24.2, "spin_polarisation_of_current_percent": 7}, "ground_state": {"method": "r²SCAN", "program": "dft", "energy_above_hull_meV_per_atom": 24, "magnetic_order": "ferrimagnetic"}, "notes_on_the_results": {"notes": ["The plasma frequency is 3.21 eV along b, 3.02 along a and 2.12 along c, with a root mean square of 2.82.", "The resistivity times λ is 12.3 × 10⁻¹⁶ Ω m² along b, 12.8 along a and 24.2 along c, with a harmonic mean of 14.9.", "The mean plasma frequency is 2.06 eV for the majority spin and 1.93 eV for the minority spin, which add in squares. In these sums the two spins have 0.31 and 0.67 states per eV and atom, with root-mean-square velocities of 2.67 and 1.69 × 10⁵ m/s. With one relaxation time, the current's spin polarisation is 7%, in favour of the majority spin."]}, "run_times": {"this_property": ["r²SCAN single point with band energies, 113 runs (24 atoms, 324 k-points, spin-polarised): from 77 s (bands at 44 k-points) to 6.1 min (bands at 160 k-points) on 16 vCPUs, summing to 4.4 h.", "BoltzTraP2, band interpolation and Boltzmann transport, 5 runs (24 atoms): from 6 s (34 bands, 44 irreducible k-points) to 29 s (35 bands, 1,961 irreducible k-points) on 4 vCPUs (Intel Xeon), summing to 61 s.", "BoltzTraP2, band interpolation and Boltzmann transport, 2 runs (24 atoms, 36 bands): 4.2 min (5,719 irreducible k-points) and 9.4 min (12,032 irreducible k-points) on 32 vCPUs.", "Together these used 78 vCPU-hours."]}}